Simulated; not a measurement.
{"formula": "Cs3AcF7", "space_group": "Cm", "property": "band gap", "method": {"name": "HSE06, without phonons or spin–orbit coupling, but for the values that name the coupling", "program": "dft", "known_error": "We have no test on such magnets, and in our tests on 44 magnetic insulators of 3d metals HSE06 missed the measured gap by 0.7 eV on average."}, "notes": ["The least direct gap is taken within one spin.", "HSE06's band edges were sought on its k-mesh, at points where the ground state's bands lie at or near their edges, and where its own levels pointed to a narrower gap. So a place that symmetry doesn't fix is usually taken from those bands, and is only rough.", "That is with the moments along c, and is only an estimate, since a magnet's band edges may be other states in the two methods.", "Coordinates of k are in the reciprocal axes of the conventional cell.", "The remaining notes are on the crystal's structure and ground state.", "r²SCAN can choose the wrong magnetic order, or give one to a crystal that really has none."], "caution": "The crystal's structure or ground state is in some doubt; see the notes after the results.", "structure": {"cell": {"a": 9.895, "b": 9.119, "c": 7.765, "beta": 125.4}, "sites": [["Cs", "2a", 0, 0, 0], ["Cs", "4b", 0.0142, 0.2766, 0.5494], ["Ac", "2a", 0.5184, 0, 0.0549], ["F", "2a", 0.3579, 0, 0.1979], ["F", "2a", 0.6709, 0, 0.9006], ["F", "2a", 0.7642, 0, 0.4416], ["F", "4b", 0.1503, 0.2722, 0.2809], ["F", "4b", 0.3669, 0.1949, 0.8082]], "relaxed_in": "r²SCAN", "starting_structure": "a calculated one from the Alexandria database"}, "values": {"band_gap_eV": 1.67, "gap_type": "indirect, but nearly direct", "valence_top_at": "zone-boundary point k = (1, 0, −0.5)", "conduction_bottom_at": "near k = (0, 0.42, 0)", "least_direct_gap_eV": 1.68, "least_direct_gap_at": "zone-boundary point k = (1, 0, −0.5)", "band_gap_with_spin_orbit_eV": 1.54, "sizes_of_the_largest_moments_within_atomic_spheres_μB": {"F": 0.55}}, "ground_state": {"method": "r²SCAN", "program": "dft", "energy_above_hull_meV_per_atom": 92, "band_gap_eV": 0.48, "band_gap_with_spin_orbit_eV": 0.35, "magnetic_order": "ferromagnetic", "kind_of_order_is_decided_in_this_method": false}, "notes_on_the_results": {"notes": ["Both edges belong to the minority spin.", "The gap with spin–orbit coupling is HSE06's, less the 0.13 eV that the coupling takes from the gap in r²SCAN on this structure.", "The remaining notes are on the crystal's structure and ground state.", "The crystal's relaxation moved far from the starting structure.", "The magnetic order is undecided, since the lowest states are too close to rank with confidence."]}, "run_times": {"this_property": ["HSE06 single point with band energies (11 atoms, 3×3×3 k-mesh, bands at 8 k-points, spin-polarised): 1.8 min on 16 vCPUs (Intel Xeon)."]}}